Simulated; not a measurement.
{"step": "HCOOH* → COOH* + H*", "covered_by": "acac*, 5 in the cell, or 3.1 a nm²", "abbreviations": {"acac": "acetylacetonate, C5H7O2"}, "face": "Ir(111)", "about": "Part of a network of reactions for the thermal atomic layer deposition of Ir on itself. The slab was cut from the crystal at rev-vdW-DF2's lattice (a = 3.859 Å), and is 11.1 Å thick, with its lowest 67% of atoms held. In rev-vdW-DF2's tests of this slab with Cl, CO and an adatom, a finer k-mesh than the energies' moved an energy of adsorption by up to 0.02 eV (1.0%), a wider cell (where the site was the same) by 0.05 eV (2.3%), and more held layers by 0.06 eV (2.9%), where the percentages are of those energies' mean size.", "method": "Plane-wave PAW DFT in our DFT code. rev-vdW-DF2 made the structures and vibrations, from starts that learned potentials proposed, and r²SCAN+rVV10, optB88-vdW and RPBE are single points on those structures. optB88-vdW is close kin to rev-vdW-DF2, so their agreement shows little. RPBE has no dispersion, so it binds large fragments too weakly, to the slab and to each other. A star marks what is adsorbed. Energies are electronic, with no zero-point energy unless they say so. PET-MAD ran with D3 dispersion. The slab is Ir150, with its lowest 100 atoms held, in a cell of 1.61 nm² by 30 Å, with a dipole correction. Its k-mesh is 2×2 shifted for structures and 3×3 shifted for energies, which are extrapolated from a Gaussian smearing of 0.2 eV. Each energy had a search for lower electronic states. rev-vdW-DF2's also tested for a magnet, and the other methods have spin only where it found one. In a bond or a structure the slab's atoms are marked (s) and the layer's (l), and z is from the slab's highest atom under the layer alone. Atoms count as bonded within 1.22 times the sum of their covalent radii plus 0.1 Å, and hollows of different stacking aren't told apart. Wavenumbers are with the slab held still, so by the reduced mass the stretch of a bond to one of its atoms is too low, by up to about half where that atom is much the lighter. The layer is held still too, so the stretch of a heavy atom's bond to one of its light atoms can be several times too low. The layer's copies are spectators, and whatever the equation names is added to them. Every structure has that same count, which stay whole on the slab but are arranged anew, and its energy is taken against the layer alone, as its own search arranged it, which needn't be the lowest way. What is added can squeeze the spectators into the rest of a small cell, which can cost more than on a wide face at this coverage. Only a metal atom that is added, bare or in a complex, may bond to spectators, and not if one of its ligands is their like. Any other bond to one counts as another species, and so as another step. Whether such a layer would form, or last at a process's temperature, isn't tested here. Each reactant and product is at its lowest found, in a cell of its own with the whole layer.", "the_layer_alone_in_rev-vdW-DF2": {"copies_by_their_bonds": {"C to 1 Ir; O to 1 Ir (×2)": 3, "C to 1 Ir (×2); O to 1 Ir (×2)": 2}}, "search": "The learned potential PET-MAD began 18 scans and 40 guesses with the bonds half made, tried tops in 96 further arrangements of the spectators, and refined the lowest. DFT tried 3 of its lowest paths, and a lower one may exist. Moves between sites, of the spectators too, are taken to be faster than the step.", "known_errors": ["Against 15 barriers of small molecules on Ru, Rh, Ir and NiAl, derived from measurements (three are those of functionals that match molecular beams, one of them RPBE), the mean absolute error was 0.41 eV (46% of the mean size) in rev-vdW-DF2, 0.50 (55%) in r²SCAN+rVV10, 0.35 (39%) in optB88-vdW and 0.16 (18%) in RPBE. On average rev-vdW-DF2 put the 7 from the gas 0.56 eV (77%) too low, the 5 splittings on the surface 0.29 eV (31%) too low and the 3 recombinations 0.28 eV (22%) too high. In rev-vdW-DF2, 29 differences between them of over 0.2 eV (0.87 on average) were 58% off, and 86% had the right sign. So rev-vdW-DF2 missed our pass mark (0.2 eV and 25%, with differences under 50% off and 85% right in sign). RPBE met it. Trends between faces are barely tested. No measured case had a halogen, a precursor or a large ligand, or was on Mo or a silicide.", "That check is of clean faces. Among spectators only two values were checked, water's binding among O on Ru and CO's barrier to burning among O on Rh (with 0.44 of a layer, against the measured 0.5), and the mean absolute error was 0.18 eV (20% of the mean size) in rev-vdW-DF2, 0.33 (37%) in r²SCAN+rVV10, 0.18 (21%) in optB88-vdW and 0.27 (30%) in RPBE. These are too few for a pass.", "A lower arrangement may exist. A fragment that is no step's reactant has seldom had such a start.", "Of 161 random states and tops on covered faces, a search twice as long from another seed found one lower by over 0.1 eV for 29 (18%), by 1.12 eV at most, and only a higher one for 25. It found one for 1 of the 2 that had none.", "In 14 random cases with no spin in the narrower cells, VASP's r²SCAN+rVV10 gave the saddles' heights over their two ends within 0.008 eV of this program's on average (1.0% of their mean size), and 0.04 eV at worst."], "outcome": "The top is a saddle that was converged on DFT's forces, with a negative curvature along its mode. DFT relaxations from its two sides gave the structures before and after it. Those could stop at 0.05 eV/Å, so either may be a shelf and no true minimum.", "top_above_the_reactants_eV": {"covered": {"r²SCAN+rVV10": 0.43, "optB88-vdW": 0.92, "RPBE": 2.16}, "clean": {"rev-vdW-DF2": 0.65, "r²SCAN+rVV10": 0.65, "optB88-vdW": 0.7, "RPBE": 0.82}}, "top_above_the_free_molecule_eV": {"covered": {"r²SCAN+rVV10": -0.31, "optB88-vdW": 0.18, "RPBE": 1.86, "signs": "differ"}, "clean": {"rev-vdW-DF2": -0.09, "r²SCAN+rVV10": -0.31, "optB88-vdW": -0.05, "RPBE": 0.76}}, "top_above_the_products_eV": {"covered": {"r²SCAN+rVV10": 0.86, "optB88-vdW": 0.87, "RPBE": 1.35}, "clean": {"rev-vdW-DF2": 1.35, "r²SCAN+rVV10": 1.52, "optB88-vdW": 1.34, "RPBE": 1.37}}, "reaction_energy_eV": {"covered": {"rev-vdW-DF2": -0.06, "r²SCAN+rVV10": -0.43, "optB88-vdW": 0.05, "RPBE": 0.81, "range": "1.24 eV, 367% of their mean size (0.48 eV without RPBE)", "signs": "differ"}, "clean": {"rev-vdW-DF2": -0.7, "r²SCAN+rVV10": -0.87, "optB88-vdW": -0.64, "RPBE": -0.56}}, "rise_of_the_top_from_the_clean_face_eV": {"r²SCAN+rVV10": 0.0, "optB88-vdW": 0.23, "RPBE": 1.1, "signs": "too near zero to tell"}, "rates": {"about": "By transition-state theory, at kT/h over the highest in free energy of the top and the two sides, with no tunnelling, diffusion or count of equivalent paths. Where two fragments meet, a constant is per site, and is to be multiplied by both coverages. The adsorbate's atoms vibrate harmonically on a rigid slab, with imaginary modes and those under 50 cm⁻¹ raised to that, which understates the entropy of what is loosely bound. They leave out the layer's own vibrations and the entropy of its arrangements.", "°C": [200, 300, 400], "forward": {"rev-vdW-DF2_zero_point_change_to_the_top_eV": -0.16, "rev-vdW-DF2_prefactor_over_the_top_at_300_°C_per_s": "1.0e+11", "log10_rate_constant_per_s": {"rev-vdW-DF2": [5.1, 6.2, 6.9], "r²SCAN+rVV10": [8.1, 8.6, 9.0], "optB88-vdW": [2.9, 4.3, 5.3], "RPBE": [-10.4, -6.6, -4.0], "range": [18.5, 15.2, 13.0], "range_without_RPBE": [5.2, 4.3, 3.7]}}, "backward": {"rev-vdW-DF2_zero_point_change_to_the_top_eV": -0.08, "rev-vdW-DF2_prefactor_over_the_top_at_300_°C_per_s": "6.6e+12", "log10_rate_constant_per_s": {"rev-vdW-DF2": [5.4, 6.7, 7.7], "r²SCAN+rVV10": [4.4, 5.9, 6.9], "optB88-vdW": [4.3, 5.8, 6.9], "RPBE": [-0.8, 1.6, 3.3], "range": [6.2, 5.1, 4.4], "range_without_RPBE": [1.1, 0.9, 0.8]}}, "from_the_gas": {"about": "Of an ideal gas that is trapped at every collision, and then either leaves or takes this step, on 15 sites a nm². It assumes a free way to where the path begins, which may be a ready hole in the layer, so the real chance may be orders of magnitude lower.", "collisions_per_site_and_s_at_10_Pa": [12000.0, 11000.0, 10000.0], "log10_chance_per_collision_if_the_way_in_is_free": {"rev-vdW-DF2": [-4.1, -4.2, -4.2], "r²SCAN+rVV10": [-0.6, -1.2, -1.6], "optB88-vdW": [-5.7, -5.5, -5.3], "RPBE": [-23.6, -20.2, -17.8], "range": [23.0, 19.0, 16.2], "range_without_RPBE": [5.1, 4.3, 3.7]}}}, "in_rev-vdW-DF2": {"apart": {"HCOOH*": "it lies clear of the slab", "H*": "H to 1 Ir", "COOH*": "O to 1 Ir; C to 1 Ir"}, "along_the_path": {"before": {"eV_against_the_top_on_the_structures_mesh": -0.43, "parting_C2–H3_Å": 1.1, "bonded": "O to 1 Ir; C to 1 Ir"}, "top": {"eV_against_the_top_on_the_structures_mesh": 0.0, "parting_C2–H3_Å": 1.32, "bonded": "O to 1 Ir; C to 1 Ir; H to 1 Ir"}, "after": {"eV_against_the_top_on_the_structures_mesh": -1.17, "parting_C2–H3_Å": 2.54, "bonded": "O to 1 Ir; C to 1 Ir; H to 1 Ir"}}, "at_the_top": {"bonds_to_the_slab_Å": {"O1–Ir(s)": [2.07], "C2–Ir(s)": [2.09], "H3–Ir(s)": [1.94]}, "own_bonds_Å": {"O1–C2": 1.33, "C2–H3": 1.32, "C2–O4": 1.38, "O4–H5": 0.99}, "bader_charge_e": -0.48, "bader_charges_e": {"O1": -1.0, "C2": 1.04, "H3": -0.03, "O4": -1.09, "H5": 0.6}, "work_function_eV": {"the_layer_alone": 3.24, "with_it": 3.46}, "wavenumbers_cm-1": "817i 145 183 246 291 310 379 615 737 948 1063 1175 1266 1297 3438", "to_the_nearest_spectators_Å": ["H5–O(l) 2.09", "O4–H(l) 2.19", "O1–H(l) 2.26"], "structure_Å": "O1 0.00 0.00 1.87; C2 0.40 -1.26 1.79; H3 -0.72 -1.93 1.57; O4 1.04 -1.70 2.93; H5 1.96 -1.92 2.67; Ir(s) -0.28 0.44 -0.13; Ir(s) 1.09 -1.90 -0.08; Ir(s) -1.60 -1.97 -0.16; O(l) 3.91 -2.27 1.99; H(l) 0.10 -3.65 3.21; H(l) 0.87 2.02 2.40"}}, "notes": ["HCOOH* is bound differently on the clean face (O to 1 Ir), so the two faces' values are of unlike states.", "Some of the clean face's values are from a cell of another width."], "doubts": ["The barrier to getting through the layer from the gas has no estimate here, and may be what limits this step."], "notes_on_the_results": {"doubts": ["In rev-vdW-DF2 1 of 4 starts of COOH* didn't stay as they were. The lowest of those bonded to a spectator, or changed or pushed off one, 0.02 eV above the given state."]}, "run_times": ["a search for a fragment's layers with the learned potential PET-MAD (276 atoms): 7,503 s on 16 vCPUs (AMD EPYC).", "anneals by molecular dynamics, and relaxations with a learned potential, and not DFT (220 atoms): 168 s on one shared H100.", "relaxations with a learned potential, and not DFT (220 atoms): 5 s on one shared H100.", "rev-vdW-DF2 relaxation of a slab in our DFT code, 5 runs (220 atoms): 433 to 1,259 s each on 16 vCPUs (AMD EPYC, Intel Xeon).", "a run of our DFT code that needed more memory (220 atoms): 724 s on 32 vCPUs (AMD EPYC).", "rev-vdW-DF2 single point on a slab in our DFT code, with a search for lower electronic states (220 atoms): 925 s on 60 vCPUs (Intel Xeon).", "a search for a fragment's poses with the learned potential PET-MAD (155 atoms): 1,364 s on 16 vCPUs (AMD EPYC).", "a search for a step's saddles with the learned potential PET-MAD, 2 runs (155 to 225 atoms): 1,966 to 5,338 s each on 16 vCPUs (AMD EPYC, Intel Xeon).", "a search for a fragment's poses among spectators with the learned potential PET-MAD (225 atoms): 2,073 s on 16 vCPUs (AMD EPYC).", "rev-vdW-DF2 search for a saddle and its ends in our DFT code, with the learned potential PET-MAD choosing the steps (225 atoms): 4,889 s on 16 vCPUs (Intel Xeon).", "rev-vdW-DF2 single point on a slab in our DFT code, with a search for lower electronic states, 2 runs (220 to 225 atoms): 887 to 3,268 s each on 32 vCPUs (AMD EPYC, Intel Xeon).", "r²SCAN+rVV10 single point on a slab in our DFT code, with a search for lower electronic states, 2 runs (220 to 225 atoms): 504 to 532 s each on 32 vCPUs (AMD EPYC).", "optB88-vdW single point on a slab in our DFT code, with a search for lower electronic states, 2 runs (220 to 225 atoms): 141 to 193 s each on 32 vCPUs (AMD EPYC, Intel Xeon).", "RPBE single point on a slab in our DFT code, with a search for lower electronic states, 2 runs (220 to 225 atoms): 128 to 305 s each on 32 vCPUs (AMD EPYC).", "rev-vdW-DF2 single point on a slab in our DFT code, with a search for lower electronic states (220 atoms): 176 s on 16 vCPUs (AMD EPYC).", "rev-vdW-DF2 force constants of an adsorbate by finite differences in our DFT code (225 atoms): 3,492 s on 16 vCPUs (Intel Xeon)."]}